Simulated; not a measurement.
{"film": "amorphous In–Zn oxide (In:Zn = 1:3)", "defect": "one added H", "method": "Plane-wave PAW DFT in VASP 6.6.1, with the potentials In_d, Ga_d_GW, Zn, O and H, at 450 eV, in a periodic amorphous cell of about 72 metal atoms, made self-consistent at the one k-point (¼, ¼, ¼). Each run begins with a rough one in PBEsol, which in a charged cell gives a BRMIX warning, as it starts from neutral atoms. Every run is a single point at a structure that r²SCAN relaxed in our DFT code, in a cell that a learned potential had quenched. A defect's structure is a minimum from a search about one site. It needn't be the lowest there, nor its charge the stable one. The cell has one defect for about 100 O, and a uniform background cancels any charge. Its O are matched to the perfect film's by the least movement, which also names any vacant site, and a distance from the defect is from the nearest of that site and its H. r²SCAN and LAK are meta-GGAs, and HSE06 is a screened hybrid. A quadrupole coupling, as NMR sees it, is C_Q = eQV_zz/h, where V_zz is the largest principal value in size of the electric field gradient at the nucleus, with the atoms at rest and no spin. η is that tensor's asymmetry, from 0 to 1, and near 1 the sign of C_Q means little. Q is 2.85783 for ²H, −25.58 for ¹⁷O, 772 for ¹¹⁵In, 107 for ⁷¹Ga and 122 for ⁶⁷Zn, in mb (Pyykkö, Mol. Phys. 116, 1328, 2018), the last good to 8%. The cores are frozen, so their polarisation is left out. The atoms described are any H, any hydroxyl's O, the nearest metal to any H on metal and, where electrons are trapped, the nearby metal or pair of metals whose spheres gain most s electrons in r²SCAN. Beside an H, those must also match the metals that hold the electrons in our DFT code. If that leaves no O or no metal, the most changed one is added, which is that within 4 Å whose 1s level the defect moves most, up or down. In, Ga and Zn count as bonded to O within 2.65, 2.35 and 2.5 Å, and to H within 2.45, 2.2 and 2.25, and H to O within 1.3.", "film's_making": "The film is modelled by 7 cubic, periodic and stoichiometric cells of 153 atoms, with no surface and no hydrogen of their own. A learned potential cooled each from a melt, at 30 K/ps from 1,900 to 700 K, at no pressure. Most compositions were cooled more slowly, but those like this one then tend to crystallise. 3 more of this film's cells were dropped for beginning to crystallise. r²SCAN relaxed the cells to zero pressure, though a cube keeps a shear stress of about 1 GPa, and aged them: it put a vacancy (neutral, and +2) or a proton at each O, or a hydride beside each metal atom, relaxed, undid that and relaxed again, and kept any form that was over 0.04 eV lower with no O–O or metal–metal bond. A wider search can still find lower ones. A sputtered or ALD film isn't made so, and its structure may differ.", "known_errors": "Against PySCF's r²SCAN with all electrons in 11 small molecules, the gradients at In, Ga and Zn were on average 10 to 12% too small with the usual potentials, and 2 to 4% with semicore ones, which free the next s and p shells. With either they were about 4% too small at O, and 3% too large at H. In four cells of amorphous InGaZnO₄, semicore potentials raised In's by 10%, Ga's by 9% and Zn's by 4%. No value here is corrected for that. In five defects' cells with the usual potentials, a cutoff of 600 eV or four k-points moved an element's in r²SCAN by under 1% on average. No larger cell was tried, and no second code has repeated a film.", "lab_check": "Against seven measured couplings of Zn, Ga and O in crystalline oxides and hydroxides, r²SCAN's median miss was 20%, which misses our bar of 15%, LAK's 20% and HSE06's 18%. r²SCAN's were 20 to 26% too small at three Ga, 43% at the one Zn, and up to 17% too large at three O. With semicore potentials, which we tried afterwards, its median miss was 18%. We found none at In or H, or in a film.", "series": "Quadrupole couplings: added H atoms in amorphous In–Zn oxide (In:Zn = 1:3)", "cell": {"name": "cell 5, site 93", "atoms_with_no_defect": "In18 Zn54 O81", "side_Å": 12.4, "film's_density_g/cm³": 6.03}, "charge": "−1", "hydrogen_is": "H on metal", "atoms_within_4_Å_of_the_defect_or_described_below,_by_their_numbers_in_this_cell,_xyz_in_Å": "H 153: 0.00 0.00 0.00; Zn 51: 0.59 -0.52 1.41; In 7: 0.69 1.68 -0.46; O 133: -2.00 -1.35 -0.16; O 93: -1.17 1.61 -1.58; Zn 30: -2.51 0.44 -0.85; O 104: 0.65 -1.30 -2.34; O 95: 2.50 1.06 0.53; O 135: 1.96 -1.84 1.04; O 121: -2.40 1.13 1.27; O 144: 0.43 0.82 2.84; Zn 44: -0.91 -2.77 0.89; Zn 26: -2.47 -0.76 1.70; In 11: -1.37 -1.97 -2.06; O 146: -0.88 -1.69 2.54; O 79: 0.10 3.20 0.84; In 12: 1.70 -2.78 -1.32; O 122: 1.62 2.15 -2.27; Zn 53: 3.47 -0.62 0.39; Zn 52: 1.45 0.21 -3.24; O 91: -0.28 -3.49 -0.81; Zn 56: 2.27 1.62 2.35; Zn 41: -1.82 3.17 0.80; Zn 68: -1.52 1.55 3.13; O 82: -2.88 -0.49 -2.73", "about_this_form": ["This form came from a search for H on metal, which usually isn't the lowest at this charge: in r²SCAN a hydroxyl beside a metal–metal bond is often lower."], "nuclei": [{"nucleus": "²H of atom 153", "is": "an H on metal", "neighbours_(and_how_many_O_each_metal_has)": "Zn at 1.61 Å (3 O), In at 1.87 Å (4 O); nearest O at 2.42 and 2.54 Å", "C_Q_MHz": {"r²SCAN": 0.059, "LAK": 0.06, "HSE06": 0.061}, "η": {"r²SCAN": 0.6, "LAK": 0.62, "HSE06": 0.59}}, {"nucleus": "¹⁷O of atom 133", "is": "the most changed O within 4 Å", "neighbours_(and_how_many_O_each_metal_has)": "Zn at 1.99 Å (5 O), Zn at 2.01 Å (4 O), Zn at 2.07 Å (4 O), In at 2.09 Å (6 O)", "from_the_defect_Å": 2.42, "in_the_perfect_film": "Zn at 2.02 Å (4 O), Zn at 2.08 Å (4 O), Zn at 2.09 Å (5 O), In at 2.19 Å (6 O), Zn at 2.19 Å (4 O)", "moved_from_there_Å": 0.89, "in_the_perfect_film_in_r²SCAN": {"C_Q_MHz": -3.02, "η": 0.24}, "C_Q_MHz": {"r²SCAN": 4.95, "LAK": 4.67, "HSE06": 5.15}, "η": {"r²SCAN": 0.48, "LAK": 0.48, "HSE06": 0.49}}, {"nucleus": "⁶⁷Zn of atom 51", "is": "the nearest metal to an H on metal", "neighbours": "O at 1.94, 1.97 and 2.20 Å; H at 1.61 Å; nearest metal Zn at 2.76 Å", "from_the_defect_Å": 1.61, "in_the_perfect_film": "O at 2.01, 2.02, 2.03 and 2.06 Å; nearest metal Zn at 2.78 Å", "moved_from_there_Å": 0.49, "in_the_perfect_film_in_r²SCAN": {"C_Q_MHz": 17.1, "η": 0.22}, "C_Q_MHz": {"r²SCAN": 27.4, "LAK": 28.3, "HSE06": 28.3}, "η": {"r²SCAN": 0.32, "LAK": 0.29, "HSE06": 0.32}}], "other_atoms_within_4_Å": {"columns": "the atom (and its neighbours), its distance from the defect in Å, C_Q in MHz in the perfect film in r²SCAN, the same here in r²SCAN, LAK and HSE06, and η here in r²SCAN", "rows": ["In 7 (4 O and 1 H, was 5 O) 1.87 -257 -50 -51 -52 0.85", "O 93 (In2Zn) 2.54 5.43 5.09 4.77 5.33 0.48", "Zn 30 (5 O) 2.69 15.8 -16.8 -17.2 -17.5 0.36", "O 104 (In2Zn) 2.75 4.67 4.80 4.46 5.02 0.06", "O 95 (InZn2, was InZn3) 2.77 -2.93 4.67 4.36 4.75 0.39", "O 135 (InZn3) 2.88 -2.30 2.18 2.08 2.22 0.53", "O 121 (Zn5) 2.94 2.04 2.41 2.28 2.48 0.27", "O 144 (Zn4) 2.99 -1.81 -2.16 -2.04 -2.26 0.91", "Zn 44 (4 O) 3.05 36.0 24.6 25.1 25.3 0.60", "Zn 26 (4 O) 3.10 21.0 -11.5 -11.8 -11.9 0.91", "In 11 (6 O) 3.16 133 -200 -199 -210 0.95", "O 146 (Zn5, was Zn4) 3.18 -2.31 -2.49 -2.39 -2.59 0.27", "O 79 (In2Zn2) 3.31 2.69 1.92 1.81 2.03 0.74", "In 12 (6 O) 3.52 -348 -338 -336 -358 0.96", "O 122 (InZn3) 3.53 0.65 -1.98 -1.87 -2.10 0.58", "Zn 53 (4 O) 3.55 -11.4 -16.1 -16.4 -16.9 0.41", "Zn 52 (4 O) 3.55 23.9 27.1 27.6 27.7 0.65", "O 91 (In2Zn2) 3.59 2.43 2.55 2.39 2.61 0.44", "Zn 56 (4 O) 3.65 13.5 -16.3 -16.4 -17.0 0.82", "Zn 41 (4 O) 3.74 -28.8 -30.2 -30.5 -31.7 0.76", "Zn 68 (5 O) 3.81 5.0 6.9 7.1 7.0 0.87", "O 82 (In2Zn2) 4.00 3.28 3.58 3.38 3.78 0.20"]}, "run_times": ["r²SCAN ground state, with core levels and field gradients, in VASP, 2 runs (153 to 154 atoms): 571 to 625 s each on 16 vCPUs (AMD EPYC).", "LAK ground state, with core levels and field gradients, in VASP (154 atoms): 607 s on 16 vCPUs (AMD EPYC).", "HSE06 ground state, with core levels and field gradients, in VASP (154 atoms): 2,180 s on 16 vCPUs (AMD EPYC)."]}